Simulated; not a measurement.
{"formula": "Sc2TeO6", "space_group": "P4_2/mnm", "property": "point defect", "of": {"defect": "Zr on Sc's site"}, "method": {"name": "r²SCAN supercell at one k-point, searched from several starting structures in PBEsol, corrected for its size, and set against HSE06's band edges", "program": "VASP 6.6.1, with our DFT code for the band edges and the permittivity, and pydefect 0.10.1 for the correction"}, "notes": ["Charges from +1 to −1 were calculated, in a supercell of 72 atoms whose images lie 9.5 Å apart. There, at one mean-value k-point, away from Γ, VASP relaxed eleven defect structures with PBEsol, and then, with r²SCAN, the best at each charge that the defect held. A relaxation stops, often at its first step in the second functional, once it is predicted to gain under 4 meV more in the first or 8 meV in the second, and that gain is counted. One that runs out of steps may have up to 50 meV left. The size correction (after Kumagai and Oba) uses a static permittivity of 14.7 to 15.6 by axis.", "Where Zr has a partly filled d or f shell, its levels are less sure, since r²SCAN misplaces such a shell.", "Each charge's spin was chosen at a k-point that splits degenerate levels, and in PBEsol unless another came close there, so a higher one may be the true one. Only the nearest neighbours are listed, so longer bonds may be left out. HSE06 often makes so wide a gap too narrow, by a few tenths of an eV or, in the widest, by over 2 eV, so levels may lie further from one edge or both than is given, and one just inside the true gap may be missed. The edges' error also passes into the formation energies of charged states, and of those with a shallow or localised carrier.", "The remaining notes are on the crystal's structure and ground state.", "The gap in r²SCAN is typically 20 to 30% too narrow, by our tests."], "caution": "Some of these results are doubtful; see the notes after them.", "values": {"host_band_gap_eV": 4.35, "stable_charges": [1], "further_charges_may_be_stable": true, "transition_levels": [], "formation_energy_with_fermi_level_at_valence_band_top_eV": {"+1": -1.88}, "formation_energy_with_fermi_level_in_mid_gap_eV": 0.29, "growth_for_these_energies": {"favours_the_defect": "most", "chemical_potentials_from_elements_at_0_K_eV": {"Zr": -8.51, "Sc": -7.74}, "in_equilibrium_with": ["solid ZrO₂ from the Materials Project", "solid ZrTe₃O₈ from the Materials Project"]}}, "structure": {"cell": {"a": 4.739, "c": 9.46}, "sites": [["Sc", "4e", 0, 0, 0.3351], ["Te", "2a", 0, 0, 0], ["O", "4f", 0.2889, 0.2889, 0], ["O", "8j", 0.3117, 0.3117, 0.3463]], "relaxed_in": "r²SCAN", "starting_structure": "a calculated one from the Alexandria database"}, "ground_state": {"method": "r²SCAN", "program": "our DFT code", "energy_above_hull_meV_per_atom": 11, "magnetic_order": "none"}, "notes_on_the_results": {"notes": ["Aligned by the mean electrostatic potential, HSE06's valence-band top lies 0.79 eV below r²SCAN's, and its conduction-band bottom 0.48 eV above r²SCAN's, whose gap is 3.08 eV with the supercell's settings. These values leave out spin–orbit coupling, which hardly changes the ground state's gap. Unless it is said below, a deep level stays put while those edges move, so its depth changes by that edge's shift.", "At a charge of +1, it has 6 O at 2.08 to 2.13 Å, where Sc had 6 O at 2.09 to 2.13 Å. At a charge of −1, it has 6 O at 1.98 to 2.16 Å, where Sc had 6 O at 2.09 to 2.13 Å.", "The following capture's numbers are only for information, and aren't settled, since the energy of one of its two charges isn't. At a charge of 0 the defect can capture a hole from the valence-band top, which frees 3.15 eV. The atoms then move, by 1.2 amu^½ Å in mass-weighted distance, and give 1.23 eV to phonons, so the emission peaks at 1.92 eV. Of that relaxation, 0.31 eV is the correction for the cell's size, mostly for the ions' polarisation beyond it. The motion and its forces are only those within the cell. By the forces that set off that motion, the phonons' mean energy is 78 meV, and so the Huang–Rhys factor is 16. That makes the band 0.73 eV wide at half its height in the cold, and 0.77 eV at 300 K. The two states' parabolas cross 0.75 eV up, which is the classical barrier to capture without light. Any error in HSE06's gap passes into these energies. This capture is at the level (+1/0), 3.15 eV above the valence-band top and 1.19 eV below the conduction-band bottom. That isn't among the levels above, since the state at a charge of 0 misses being stable by 0.00 eV where it comes nearest. In that state the electron traps itself. 26% of its orbital is on one Te, with 49% in all on six O and 6% on one Zr nearby. The Te's 6 bonds to O, of 1.91 to 1.94 Å, lengthen by between 0.07 and 0.14 Å.", "At a charge of −1, but for the move of the conduction-band bottom to HSE06's, electrons are bound hardly more deeply than in the perfect crystal, if at all, and may lie on the host. So that charge isn't counted. Whether a charge more negative than +1 is stable isn't known, since that turns on an energy that this method can't give.", "These numbers aren't settled, and are only for information. With the Fermi level at the valence-band top, the formation energy came out at 1.27 eV at a charge of 0 and 4.42 eV at −1. Counted from the valence-band top, the runs put the level (+1/−1) at 3.15 eV.", "O₂ is taken as no richer than at 1000 K and 1 bar, and all else is at 0 K. With the Fermi level less than 1.88 eV above the valence-band top its energy is below zero, so it would form until it had pushed the Fermi level back.", "The remaining notes are on the crystal's structure and ground state.", "The crystal lies 11 meV per atom above another structure of this formula, one from the Materials Project in space group P321."], "on_the_method": {"known_error": "Twenty donors' levels were 0.15 eV from measured ones on average, but the seven deeper than 0.1 eV were 0.4 off and the worst 1.4; formation energies were 0.5 eV off for Schottky and Frenkel pairs, nearly all in halides, and a like calculation of neutral oxygen vacancies was 0.8 eV off."}}, "run_times": {"this_property": ["Our DFT code, r²SCAN single point (18 atoms, 75 k-points): 12 s on 4 vCPUs (Intel Xeon).", "Our DFT code, HSE06 single point with band energies (18 atoms, 32 k-points, bands at 1 k-point): 21 s on 16 vCPUs (AMD EPYC).", "Our DFT code, r²SCAN single point with band energies (18 atoms, 108 k-points, bands at 4 k-points): 21 s on 4 vCPUs (Intel Xeon).", "Our DFT code, r²SCAN DFPT Γ-point phonons, permittivity and Born charges with their ground state (18 atoms, 75 k-points, further k-points of its own for the field's response): 21 s on 16 vCPUs (AMD EPYC).", "pydefect, finite-size charge corrections, 18 runs: 2 to 3 s each on 4 vCPUs (AMD EPYC), summing to 40 s.", "Its runs, timed or not, include those on the perfect crystal, and any on an element, but not those behind its hull of competing phases."]}}